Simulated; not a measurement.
{"formula": "BaIrSn", "space_group": "P2_1/c", "property": "Bader charges", "method": {"name": "r²SCAN, with Bader's analysis of the density", "program": "our DFT code", "known_error": "In our tests on over 100 crystals, our DFT code's and VASP's mean charges of an element differed by 0.01 e in the median, and by about 0.3 e at most, in perchlorates, where our DFT code's match a calculation with all the electrons."}, "notes": ["A Bader charge is not an oxidation state: in a salt it's usually smaller, and in an alloy it also counts how the atoms share the space.", "Our own script averages the atoms' charges, and gives any maximum of the density on a bond between two like atoms of a non-metal or metalloid to those atoms.", "Electrons between the atoms, as in an electride, count as an atom's unless the density has a maximum there.", "The values leave out spin–orbit coupling."], "values": {"mean_charges_e": {"Ba": 1.28, "Ir": -1.3, "Sn": 0.02}, "mean_basin_volumes_Å3": {"Ba": 28.7, "Ir": 30.3, "Sn": 30.0}}, "structure": {"cell": {"a": 6.845, "b": 7.192, "c": 8.659, "beta": 123.36}, "sites": [["Ba", "4e", 0.2018, 0.1355, 0.415], ["Ir", "4e", 0.379, 0.6096, 0.3307], ["Sn", "4e", 0.3016, 0.6396, 0.5932]], "relaxed_in": "r²SCAN", "starting_structure": "a calculated one from the Alexandria database"}, "ground_state": {"method": "r²SCAN", "program": "our DFT code", "energy_above_hull_meV_per_atom": 30, "magnetic_order": "none"}, "notes_on_the_results": {"notes": ["The remaining notes are on the crystal's structure and ground state.", "Another structure of this formula, one from Alexandria in space group C2/m, lies 8 meV per atom below the crystal."]}, "run_times": {"this_property": ["Our DFT code, r²SCAN single point with Bader charges (12 atoms, 280 k-points): 36 s on 16 vCPUs (Intel Xeon)."]}}